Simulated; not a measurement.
{"formula": "Ce6BiS12", "space_group": "R-3", "property": "magnetic ground state among collinear orders", "method": {"name": "r²SCAN+rVV10", "program": "dft", "known_error": "On compounds of Ce, Yb and the actinides in our tests, it told rightly whether a magnet has a net moment or is an antiferromagnet in 29 of 41, and gave moments to 30 of 43 that have no magnetic order. Its competing phases and elements may have used any of our builds. Put on one zero, their energies agreed within 0.13 meV per atom in nine of ten, but about one magnetic run in fifty ended in another state."}, "notes": ["The moments are spins alone, and a site's is that within a sphere whose radius is about 0.4 of its atom's shortest bond.", "A label such as S1 counts that element's sites, in the structure's order.", "The values with spin–orbit coupling rest on a further run, with no atom moved and the spins started along c. All the others leave it out.", "The polarisation is averaged over about 0.1 eV.", "r²SCAN leaves the 4f electron of trivalent Ce at the Fermi level, which can make an insulator a metal. A partly filled 4f shell has several states in r²SCAN, and a calculation can end in one that is up to 0.1 eV per atom above the lowest.", "r²SCAN+rVV10 can give a metal moments that are too large, or that the real one lacks, and can choose the wrong order.", "The moment on Ce is the spin alone, without the orbital moment, which opposes the spin and is usually larger."], "caution": "Some of these results are doubtful; see the notes after them.", "values": {"magnetic_order": "ferromagnetic", "kind_of_order_is_decided_in_this_method": false, "net_moment_μB_per_formula_unit": 3.0, "magnetisation_T": 0.071, "site_moments_μB": {"Ce": 0.58, "S1": -0.04, "S2": -0.05}, "spin_polarisation_at_fermi_level_percent": 100, "whole_band_gap_of_the_insulating_spin_eV": 1.28, "with_spin_orbit": {"sizes_of_spin_moments_μB": {"Ce": 0.56}, "net_spin_moment_μB_per_formula_unit": 2.92}, "without_it_on_the_same_k_points": {"sizes_of_spin_moments_μB": {"Ce": 0.58}, "net_spin_moment_μB_per_formula_unit": 3.0}, "list_of_orders": [{"order": "parallel spins", "energy_meV_per_magnetic_atom": 0}, {"order": "spins opposed in 1/3 of the Ce–Ce pairs at 4.34 Å, none at 4.42 Å and 2/3 at 5.21 Å", "energy_meV_per_magnetic_atom": 0.6}, {"order": "spins opposed in all of the Ce–Ce pairs at 4.34 Å, none at 4.42 Å and none at 5.21 Å", "energy_meV_per_magnetic_atom": 1.7}, {"order": "spins opposed in 1/3 of the Ce–Ce pairs at 4.34 Å, 1/3 at 4.42 Å and 2/3 at 5.21 Å", "energy_meV_per_magnetic_atom": 1.9}]}, "structure": {"cell": {"a": 12.3, "c": 11.285}, "sites": [["Ce", "18f", 0.0491, 0.2653, 0.6471], ["Bi", "3a", 0, 0, 0], ["S", "18f", 0.035, 0.2185, 0.3954], ["S", "18f", 0.0484, 0.2156, 0.8885]], "relaxed_in": "r²SCAN+rVV10", "starting_structure": "a calculated one from the Alexandria database"}, "ground_state": {"method": "r²SCAN+rVV10", "program": "dft", "energy_above_hull_meV_per_atom": 64}, "notes_on_the_results": {"notes": ["By their coarse meshes of k-points, the list's energies can be several meV off.", "The magnetic order is undecided, since the lowest states are too close to rank with confidence. One of them has opposed spins and no net moment, and the values are for another.", "This is the lowest state found from 16 collinear starts. The list's distances and energies, per Ce, are from rougher runs with fewer k-points, on the structure relaxed from parallel spins. With the full k-points, and relaxed only where that promised a gain, the best other state lies 0.6 meV per Ce higher. The list leaves out further states, from +2.2 up.", "It is a half-metal, with its gap in the minority spin."]}}